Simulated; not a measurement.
{"formula": "SrCo2Ge2", "space_group": "I4/mmm", "property": "magnetic moments under pressure", "method": {"name": "r²SCAN, from cells of slightly less and more volume with the shape and atoms relaxed, at 0 K", "program": "dft", "known_error": "In our tests of r²SCAN on three strongly magnetic metals, the net moment's fall with pressure was within 12% of the measured one in two of them, but three times too small in YFe₂, and in 29 crystals whose d ln m/d ln V was 1 or more, another meta-GGA found no magnetic order in half, and typically differed by a factor of two in the rest."}, "notes": ["The remaining notes are on the crystal's structure and ground state.", "r²SCAN can give a metal moments that are too large, or that the real one lacks, and can choose the wrong order."], "caution": "The crystal's structure or ground state is in some doubt; see the notes after the results.", "structure": {"cell": {"a": 4.094, "c": 10.689}, "sites": [["Sr", "2a", 0, 0, 0], ["Co", "4d", 0, 0.5, 0.25], ["Ge", "4e", 0, 0, 0.3599]], "relaxed_in": "r²SCAN", "starting_structure": "a calculated one from the Materials Project"}, "values": {"log_moment_slope_with_log_volume": 1.12, "hydrostatic_bulk_modulus_GPa": 69.0}, "ground_state": {"method": "r²SCAN", "program": "dft", "energy_above_hull_meV_per_atom": 0, "magnetic_order": "antiferromagnetic"}, "notes_on_the_results": {"notes": ["With 2% less and more volume (steps of 0.02 in ln V), and the shape and atoms relaxed, in the same magnetic order, the pressure changes by +1.47 and −1.29 GPa, which is a bulk modulus of 69.0 GPa. Each 1% of volume changes a by 0.24% and c by 0.51%.", "The integral of the spin density's size, which is 0.61 μB per atom, changes by −2.36% when squeezed and by +2.14% when stretched, so d ln m/d ln V is 1.12.", "The remaining notes are on the crystal's structure and ground state.", "In its magnetic order, a distortion strains the crystal by up to 0.3%, which is averaged out in the structure that is given."]}, "run_times": {"this_property": ["r²SCAN relaxation in a fixed cell, 8 runs (10 atoms, 560 k-points, spin-polarised): from 37 s (1 step) to 2.1 min (3 steps) on 16 vCPUs, summing to 8.6 min."]}}